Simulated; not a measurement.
{"formula": "SrCaFeO4", "space_group": "I4mm", "property": "relaxed structure and formation energy", "method": {"name": "r²SCAN+U (U = 2.5 eV on Fe)", "program": "dft", "known_error": "On oxides and halides with a U in our tests, it missed measured formation enthalpies by 0.03 eV per atom and volumes by 1% on average. Its competing phases and elements may have used any of our builds. Put on one zero, their energies agreed within 0.13 meV per atom in nine of ten, but about one magnetic run in fifty ended in another state."}, "notes": ["A learned potential took the relaxation's first steps, and DFT finished it. No distortion of lower symmetry was looked for, except any that an order of spins or orbitals brings, so the crystal may be unstable against one.", "The hull is built from a list of measured and predicted phases of these elements, in the same method. Most of those were relaxed by a learned potential and then loosely by DFT, which in a few left the potential's cell as it was.", "The energies of the metals with a U, and of O₂, F₂ and Cl₂, each have a shift that is fitted to measured formation enthalpies.", "The states at the Fermi level are averaged over about 0.1 eV.", "A label such as O1 counts that element's sites, in the structure's order.", "The formation energy is relative to fcc Sr (ferromagnetic in r²SCAN, unlike the real metal; the moments lower that metal by about 8 meV per Sr atom), fcc Ca, Fe's fitted energy and O₂'s fitted energy.", "Our list of phases has no other structure of this formula, so none was compared.", "r²SCAN+U can choose the wrong magnetic order, or give one to a crystal that really has none."], "caution": "Some of these results are doubtful; see the notes after them.", "structure": {"cell": {"a": 3.807, "c": 12.115}, "sites": [["Sr", "2a", 0, 0, 0], ["Ca", "2a", 0, 0, 0.2861], ["Fe", "2a", 0, 0, 0.6462], ["O", "2a", 0, 0, 0.4825], ["O", "2a", 0, 0, 0.8037], ["O", "4b", 0, 0.5, 0.1493]], "relaxed_in": "r²SCAN+U (U = 2.5 eV on Fe)", "before_relaxation": {"source": "a calculated one from the Alexandria database", "space_group": "I4mm", "cell": {"a": 3.859, "c": 12.22}, "sites": [["Sr", "2a", 0, 0, 0], ["Ca", "2a", 0, 0, 0.2862], ["Fe", "2a", 0, 0, 0.646], ["O", "2a", 0, 0, 0.4816], ["O", "2a", 0, 0, 0.8046], ["O", "4b", 0, 0.5, 0.1494]]}}, "values": {"formation_energy_eV_per_atom": -2.512, "energy_above_hull_meV_per_atom": 26, "band_gap_eV": 0.0, "states_at_fermi_level_per_eV_per_atom": 0.09, "unenhanced_sommerfeld_coefficient_mJ_per_K2_per_mol_of_atoms": 0.2, "density_g_per_cm3": 4.68, "volume_Å3_per_atom": 12.54, "magnetic_order": "ferromagnetic", "kind_of_order_is_decided_in_this_method": true, "net_moment_μB_per_formula_unit": 4.0, "dimensions_of_bonding": 3, "is_polar": true, "nearest_neighbours_Å": {"Fe–O": 1.9, "Ca–O": 2.38, "Sr–O": 2.38}, "neighbours": {"Sr": "9 O (1 at 2.38, 4 at 2.63 and 4 at 2.70 Å)", "Ca": "9 O (1 at 2.38, 4 at 2.52 and 4 at 2.70 Å)", "Fe": "6 O (4 at 1.90, 1 at 1.91 and 1 at 1.98 Å) [FeO₆ octahedron]", "O1": "1 Fe at 1.98 Å, 1 Ca at 2.38 Å and 4 Sr at 2.70 Å", "O2": "1 Fe at 1.91 Å, 1 Sr at 2.38 Å and 4 Ca at 2.70 Å", "O3": "2 Fe at 1.90 Å (178° apart), 2 Ca at 2.52 Å and 2 Sr at 2.63 Å"}, "shortest_distances_of_other_pairs_Å": {"Ca–Fe": 3.18, "Sr–Fe": 3.22, "Sr–Ca": 3.47, "Sr–Sr": 3.81, "Ca–Ca": 3.81, "Fe–Fe": 3.81}, "lowest_mixture_of_other_formulas": [{"formula": "SrFeO3", "space_group": "Pm-3m", "share_of_atoms": 0.714, "formation_energy_eV_per_atom": -2.236, "structure_is_from": "the Materials Project"}, {"formula": "CaO", "space_group": "Fm-3m", "share_of_atoms": 0.286, "formation_energy_eV_per_atom": -3.293, "structure_is_from": "the Materials Project"}], "energy_above_that_mixture_meV_per_atom": 26}, "notes_on_the_results": {"notes": ["Through its 9 O, Sr shares faces with 4 Sr, 1 Ca and 4 Fe, edges with 4 Ca, and corners with 4 Sr, 4 Ca and 1 Fe. Through its 9 O, Ca shares faces with 1 Sr, 4 Ca and 4 Fe, edges with 4 Sr, and corners with 4 Sr, 4 Ca and 1 Fe. Through its 6 O, Fe shares faces with 4 Sr and 4 Ca, and corners with 1 Sr, 1 Ca and 4 Fe (Fe–O–Fe 178°).", "The Fe ions lie on a symmetry axis and, by a rough count from the net moment, may have their d level partly filled, and no run started from a Jahn–Teller distortion that alternates from ion to ion. So r²SCAN+U could have missed a gap that needs such a distortion, or an order of the orbitals or charges.", "Occupations of the d shells' natural orbitals, out of 1 for each spin, with U = 2.5 eV on Fe: Fe, majority 1.00 × 3, 0.88, 0.85 and minority 0.34, 0.28, 0.16 × 2, 0.15.", "The electrons with a U may settle in several states, and this is the lowest that a search found in this cell.", "Its electrons could fill whole bands, but these overlap the next by at least 1.95 eV.", "The crystal comes out as a metal with its U, which suits insulators: a U favours moments, and an order of charges or orbitals that would open a gap can be missed."]}, "run_times": {"relaxation_and_ground_state": ["The learned potential PET-OMat, first guess at the structure, which DFT may not use (7 atoms): 7 s on 4 vCPUs (Intel Xeon).", "r²SCAN+U single point, 15 runs (spin-polarised): from 9 s (7 atoms, 100 k-points) to 39 s (7 atoms, 1,600 k-points) on 4 vCPUs, summing to 4.4 min.", "r²SCAN+U single point, 4 runs (spin-polarised): from 10 s (14 atoms, 144 k-points, light settings) to 2.8 min (28 atoms, 400 k-points) on 16 vCPUs (AMD EPYC), summing to 4.0 min.", "r²SCAN+U search for the lowest filling of the orbitals, 2 runs (7 atoms, 32 k-points, spin-polarised, light settings): 9 to 29 s each on 4 vCPUs.", "r²SCAN+U relaxation, 3 runs (spin-polarised): from 12 s (7 atoms, 400 k-points, 6 steps) to 2.0 min (28 atoms, 120 k-points, 7 steps) on 16 vCPUs (AMD EPYC), summing to 3.1 min.", "r²SCAN+U single point (7 atoms, 288 k-points, light settings): 7 s on 4 vCPUs (AMD EPYC).", "r²SCAN+U single point with band energies, 2 runs (7 atoms, 1,600 k-points, spin-polarised): 19 s (bands at 14 k-points) and 42 s (bands at 210 k-points) on 16 vCPUs.", "Together these used 2.5 vCPU-hours."]}}